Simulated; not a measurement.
{"formula": "Li2SnSe3", "space_group": "Cc", "property": "point defect", "of": {"defect": "Li vacancy", "site": ["Li", "4a", 0.1739, 0.4123, 0.5264]}, "method": {"name": "r²SCAN+rVV10 supercell at one k-point, searched from several starting structures in PBEsol, corrected for its size, and set against HSE06's band edges", "program": "VASP 6.6.1, with our DFT code for the band edges and the permittivity, and pydefect 0.10.1 for the correction", "known_error": "This sort of defect wasn't checked systematically, but donors' levels deeper than 0.1 eV were 0.4 eV from measured ones on average, and anion vacancies' 0.6 eV; formation energies were 0.5 eV off for Schottky and Frenkel pairs, nearly all in halides, and a like calculation of neutral oxygen vacancies was 0.8 eV off."}, "notes": ["Charges from +1 to −1 were calculated, in a supercell of 48 atoms whose images lie 10.6 Å apart. There, at one mean-value k-point, away from Γ, VASP relaxed seven defect structures with PBEsol, and then, with r²SCAN+rVV10, the best at each charge that the defect held. A relaxation stops, often at its first step in the second functional, once it is predicted to gain under 4 meV more in the first or 8 meV in the second, and that gain is counted. One that runs out of steps may have up to 50 meV left. The size correction (after Kumagai and Oba) uses a static permittivity of 7.1 to 9.6 by axis. Of two sites it is on the one that is lowest at a charge of −1, by 0.08 eV in PBEsol. Its other charges were started only there, and on another site its levels may differ.", "The remaining notes are on the crystal's structure and ground state.", "The gap in r²SCAN+rVV10 is typically 20 to 30% too narrow, by our tests."], "caution": "Some of these results are doubtful; see the notes after them.", "values": {"stable_charges": null, "transition_levels": null, "formation_energy_with_fermi_level_at_valence_band_top_eV": null, "formation_energy_with_fermi_level_in_mid_gap_eV": null}, "structure": {"cell": {"a": 12.522, "b": 7.21, "c": 7.826, "beta": 120.98}, "sites": [["Li", "4a", 0, 0.0658, 0], ["Li", "4a", 0.1739, 0.4123, 0.5264], ["Sn", "4a", 0.3172, 0.0852, -0.0068], ["Se", "4a", 0.1235, 0.0972, 0.3746], ["Se", "4a", 0.2921, 0.4174, 0.897], ["Se", "4a", 0.4575, 0.0797, 0.3828]], "relaxed_in": "r²SCAN+rVV10", "starting_structure": "a measured one from the Crystallography Open Database"}, "ground_state": {"method": "r²SCAN+rVV10", "program": "our DFT code", "energy_above_hull_meV_per_atom": 0, "magnetic_order": "none"}, "notes_on_the_results": {"notes": ["The band edges are HSE06's, by our DFT code, 2.2 eV apart. Aligned by the mean electrostatic potential, HSE06's valence-band top lies 0.32 eV below r²SCAN+rVV10's, and its conduction-band bottom 0.21 eV above r²SCAN+rVV10's, whose gap is 1.68 eV with the supercell's settings. These values leave out spin–orbit coupling, which narrows the ground state's gap by 0.07 eV. Unless it is said below, a deep level stays put while those edges move, so its depth changes by that edge's shift.", "The defect's levels aren't settled, since at a charge of +1 the whole cell rearranged. Started from the same rearrangement, the perfect supercell gains nothing that matters in PBEsol, so the rearrangement is the defect's own, and reaches too far for this cell.", "The study goes on without counting those runs of the defect, so none of the numbers below is settled. That leaves no calculated state at a charge of +1, though one there may be stable. It may lie far lower, so any formation energy below may be far too high, and any charge beyond those that were calculated is a guess. As the Fermi level rises through the gap, the defect's charge goes from 0 to −1. (0/−1) lies 1.02 eV above the valence-band top and 1.18 eV below the conduction-band bottom: its hole traps itself on a pair of Se that were 3.88 Å apart. That comes from the closed shell's own orbital, counted from the band edge, which avoids the self-interaction that spreads such a carrier. This level moves with that edge, so HSE06's shift is no part of its depth. A missing state could only deepen the acceptor level.", "At a charge of −1, its 4 nearest Se (at first 2.49 to 2.63 Å away) move about 0.2 Å inwards. At a charge of 0 the defect has the trapped hole. It is shared by two Se, which close from 3.88 to 3.28 Å and hold 49% and 31% of its orbital.", "Formation energy, not settled: 0.87 eV with the Fermi level in mid-gap (0.95 eV at the valence-band top and −0.23 eV at the conduction-band bottom), under the conditions of growth that favour the defect most, with a chemical potential, counted from the element at 0 K, of −2.18 eV for Li, in equilibrium with elemental Se and solid SnSe₂ from the Materials Project. Under the conditions that favour it least, it costs 0.27 eV more. Where the energy is below zero, the defect would form until it had moved the Fermi level.", "At a charge of 0 the defect can capture an electron from the conduction-band bottom, which frees 1.18 eV. Its luminescence isn't settled, since its levels aren't, so these numbers are only for information. The atoms then move, by 5.8 amu^½ Å in mass-weighted distance, and give 0.54 eV to phonons, so the emission peaks at 0.64 eV. Of that relaxation, 0.10 eV is the correction for the cell's size, mostly for the ions' polarisation beyond it. The motion and its forces are only those within the cell. By the forces that set off that motion, the phonons' mean energy is 24 meV, and so the Huang–Rhys factor is 23. That makes the band 0.27 eV wide at half its height in the cold, and 0.41 eV at 300 K. The two states' parabolas cross 0.19 eV up, which is the classical barrier to capture without light. Any error in HSE06's gap passes into these energies.", "At a charge of +1 at least one starting structure didn't settle, or rearranged the whole cell, and is left out.", "These further numbers aren't settled. A state at a charge of +1 isn't counted, since the whole cell rearranged. If it is counted, then by r²SCAN+rVV10's own states, at +1, 0 and −1, without the trapped one, (+1/−1) lies 0.84 eV above the valence-band top."]}, "run_times": {"this_property": ["Our DFT code, r²SCAN single point, 2 runs (12 atoms): 12 s (36 k-points) and 18 s (5×5×5 k-mesh) on 4 vCPUs (AMD EPYC 9R45).", "Our DFT code, r²SCAN single point with band energies, 3 runs (12 atoms): from 23 s (36 k-points, bands at 5 k-points) to 43 s (36 k-points, bands at 75 k-points) on 4 vCPUs (Intel Xeon), summing to 99 s.", "Our DFT code, HSE06 single point (12 atoms, 36 k-points): 84 s on 16 vCPUs (Intel Xeon).", "Our DFT code, r²SCAN DFPT Γ-point phonons, permittivity and Born charges with their ground state (12 atoms, 48 k-points, further k-points of its own for the field's response): 95 s on 16 vCPUs (AMD EPYC).", "pydefect, finite-size charge corrections, 13 runs: 1 to 3 s each on 4 vCPUs (AMD EPYC), summing to 25 s.", "Its runs, timed or not, include those on the perfect crystal, and any on an element, but not those behind its hull of competing phases."]}}